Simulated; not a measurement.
{"subject": "Segregation of Ti in place of Si to the (114)[1-10] symmetric tilt boundary of WSi2 (C11b)", "series": ["Guests in place of Si at the (114)[1-10] symmetric tilt boundary of WSi2 (C11b), in which the guest changes", "Ti in place of Si at the grain boundaries of WSi2 (C11b), in which the boundary changes"], "method": "Plane-wave PAW r²SCAN, at a cutoff of 360 eV, with no spin–orbit coupling, zero-point energy or entropy. The periodic cell has 144 sites and one guest for every 0.82 nm² of the boundary, 9.1 Å from its images. Its size is fixed, and its second boundary, whose atoms are held, is 12.0 Å away. The learned potential PET-MAD proposed forms at the boundary from 63 starts. r²SCAN relaxed 6 of those forms, mostly the likeliest to be lowest. The perfect crystal, in a cell of 81 sites, was searched likewise. Throughout, the perfect crystal included, the guest replaces one Si atom. It may prefer another sort of site, which isn't compared here. A guest beside a vacancy wasn't tried, and a large one may lie lower there. Relaxations ran to 0.015 eV/Å, looser than the program's default, on 4 k-points with a Gaussian smearing of 0.25 eV. Each energy is a single point on 29 k-points, at a smearing of 0.15 eV, with a search for lower electronic states, extrapolated to no smearing. In those the program solves a few k-points and interpolates to the rest, which isn't its default, and the search's trials take a coarser mesh. The other cells' meshes are about as dense. The other methods are such single points on r²SCAN's lowest structures, scaled to their own volume of WSi2: PBEsol (330 eV, lengths × 0.9988) and RPBE (330 eV, lengths × 1.011). Neighbours are an element's atoms up to 1.25 times as far as its nearest. A segregation energy is a form's energy less that of the guest's lowest form in the perfect crystal, so a negative one means that the boundary binds it. The perfect crystal's lowest form was also relaxed in r²SCAN in a cell of 432 sites. That changes its lowest energy by -0.03 eV in r²SCAN, -0.02 eV in PBEsol and -0.02 eV in RPBE, and the segregation energies count from there. Whether the guest would dissolve or precipitate isn't tested.", "known_errors": "In our tests on 6 cases in conducting compounds, twice the area moved the lowest segregation energy by 0.03 eV on average (3% of the mean size, and at most 0.05 eV), and the change in the work of separation by 0.02 eV on average (2% of the mean size, and at most 0.03 eV). Harder searches on other potentials found a form over 0.05 eV lower, in the bulk or at the boundary, in 1 of 20 random cases, and on the faces in 1 of 20. The wider cells were of NiAl, RuAl and TiN, the searches were in those, ZrN and TaN, and neither had a silicide or an antisite. In MoSi2 and WSi2 a defect's energy can converge slowly with the cell's size. So a weak binding's sign may differ at a lower coverage. ", "lab_check": "Too few measurements could be compared to pass or fail our segregation energies in conducting compounds. Against the only one, a loosely measured free energy in NiAl, r²SCAN bound the guest too strongly, by 438% of the measured size.", "clean_boundary": {"method": "r²SCAN", "crystal": "C11b", "disorientation_deg": 81.48, "energy_J_m2": 2.038, "excess_volume_A": 0.17, "work_of_separation_J_m2": 3.56, "roomiest_hole_radius_A": 2.04, "roomiest_hole_radius_in_the_bulk_A": 1.74, "repeat_in_coincidence_cells": 1, "found_by": "A search of 1,028 trials on interatomic potentials, ranked by the learned PET-MAD, varied the grains' slide, the boundary's number of atoms and its repeat, at the crystal's composition. r²SCAN relaxed the lowest candidates, and this is the lowest of those that ended soundly, or the simplest that ties with it. Another form lies within 3% of its energy."}, "in_the_perfect_crystal": [{"form": "in place of Si", "r²SCAN": {"site_without_the_guest": {"neighbours": "9 Si at a mean 2.88 Å and 5 W at a mean 2.61 Å", "Voronoi_volume_A3": 13.4}, "guest_to_neighbours_A": {"Si": [2.6, 2.65, 2.65, 2.65, 2.65, 3.18, 3.18, 3.18, 3.18], "W": [2.63, 2.66, 2.66, 2.66, 2.67]}, "guest_Voronoi_volume_A3": 13.9, "largest_move_of_the_host_A": 0.05, "guest_Bader_charge_e": 1.33}}], "at_the_boundary": [{"form": "in place of Si, 0.2 Å from the plane", "such_places_per_nm2": 3.68, "r²SCAN": {"site_without_the_guest": {"neighbours": "5 Si at a mean 2.51 Å and 4 W at a mean 2.65 Å", "Voronoi_volume_A3": 13.5}, "guest_to_neighbours_A": {"Si": [2.32, 2.48, 2.5, 2.59, 2.61], "W": [2.61, 2.76, 2.77, 2.93]}, "guest_Voronoi_volume_A3": 14.4, "largest_move_of_the_host_A": 0.26, "guest_Bader_charge_e": 1.18, "segregation_energy_eV": -1.45}}, {"form": "in place of Si, 0.7 Å from the plane (the roomiest site)", "such_places_per_nm2": 3.68, "r²SCAN": {"site_without_the_guest": {"neighbours": "3 Si at a mean 2.56 Å and 5 W at a mean 2.61 Å", "Voronoi_volume_A3": 14.6}, "guest_off_that_site_A": 0.7, "guest_to_neighbours_A": {"Si": [2.47, 2.58, 2.67, 2.79, 2.85, 3.0, 3.04], "W": [2.62, 2.67, 2.96, 3.07, 3.27]}, "guest_Voronoi_volume_A3": 15.8, "largest_move_of_the_host_A": 0.32, "guest_Bader_charge_e": 1.28, "segregation_energy_eV": -1.37}}, {"form": "in place of Si, 0.7 Å from the plane", "such_places_per_nm2": 3.68, "r²SCAN": {"site_without_the_guest": {"neighbours": "6 Si at a mean 2.59 Å and 4 W at a mean 2.60 Å", "Voronoi_volume_A3": 13.3}, "guest_to_neighbours_A": {"Si": [2.4, 2.43, 2.57, 2.6, 2.64], "W": [2.6, 2.64, 2.7, 2.86]}, "guest_Voronoi_volume_A3": 14.2, "largest_move_of_the_host_A": 0.22, "guest_Bader_charge_e": 1.2, "segregation_energy_eV": -0.8}}, {"form": "in place of Si, 1.6 Å from the plane (the tightest site)", "such_places_per_nm2": 3.68, "r²SCAN": {"site_without_the_guest": {"neighbours": "4 Si at a mean 2.48 Å and 5 W at a mean 2.61 Å", "Voronoi_volume_A3": 13.1}, "guest_off_that_site_A": 0.32, "guest_to_neighbours_A": {"Si": [2.42, 2.47, 2.59, 2.64, 2.73, 2.87], "W": [2.54, 2.59, 2.7, 2.82, 2.85]}, "guest_Voronoi_volume_A3": 13.6, "largest_move_of_the_host_A": 0.17, "guest_Bader_charge_e": 1.22, "segregation_energy_eV": -0.69}}, {"form": "in place of Si, 2.6 Å from the plane", "such_places_per_nm2": 3.68, "r²SCAN": {"site_without_the_guest": {"neighbours": "6 Si at a mean 2.69 Å and 5 W at a mean 2.61 Å", "Voronoi_volume_A3": 13.3}, "guest_to_neighbours_A": {"Si": [2.59, 2.6, 2.64, 2.64, 2.67, 2.99, 3.14], "W": [2.6, 2.64, 2.69, 2.74, 2.79]}, "guest_Voronoi_volume_A3": 14.0, "largest_move_of_the_host_A": 0.22, "guest_Bader_charge_e": 1.29, "segregation_energy_eV": -0.51}}, {"form": "in place of Si, 3.1 Å from the plane", "such_places_per_nm2": 3.68, "r²SCAN": {"site_without_the_guest": {"neighbours": "6 Si at a mean 2.69 Å and 5 W at a mean 2.62 Å", "Voronoi_volume_A3": 13.4}, "guest_to_neighbours_A": {"Si": [2.54, 2.61, 2.62, 2.7, 2.72, 2.84, 3.15], "W": [2.66, 2.67, 2.69, 2.71, 2.74]}, "guest_Voronoi_volume_A3": 13.9, "largest_move_of_the_host_A": 0.21, "guest_Bader_charge_e": 1.32, "segregation_energy_eV": -0.38}}], "lowest_form": {"segregation_energy_eV": {"r²SCAN": -1.45, "PBEsol": -1.43, "RPBE": -1.35}, "agreement": "The methods agree on the sign. In r²SCAN, PBEsol and RPBE the boundary binds the guest. They span 0.10 eV, or 7% of the largest."}, "cohesion": {"method": "The cell is parted at the weakest cut that was found for the clean boundary (others may be as weak) by 13 Å of vacuum, with a dipole correction, and relaxed. The change in the work of separation is the guest's energy on the faces less that in its lowest form at the boundary (Rice and Wang's measure), so a positive one strengthens it and a negative one embrittles it. This is ideal brittle parting, with no plasticity, and it matters only as far as the guest gathers there. r²SCAN relaxed 4 of the potential's forms on the faces.", "lab_check": "Too few measurements could be compared to pass or fail our changes to cohesion in conducting compounds. r²SCAN had the right sign for 0 of 2 guests that mechanical tests find to strengthen NiAl's boundaries, or for 2 of 2 with the guest left where the cut finds it. No other compound was checked.", "with_the_guest_in_its_lowest_form_on_or_just_under_either_face": {"form": "in place of Si, 1.2 Å beneath the outermost plane of a face that ends in Si, though open to the vacuum", "r²SCAN": {"site_without_the_guest": {"neighbours": "2 Si at a mean 2.50 Å and 4 W at a mean 2.60 Å"}, "guest_to_neighbours_A": {"W": [2.55, 2.77, 2.78, 2.79], "Si": [2.68, 2.76, 3.16, 3.16, 3.21, 3.22]}, "largest_move_of_the_host_A": 0.36, "guest_Bader_charge_e": 1.23, "change_in_work_function_eV": -0.04, "segregation_energy_eV": -1.79}, "change_in_work_of_separation_eV_per_guest": {"r²SCAN": -0.34, "PBEsol": -0.27, "RPBE": -0.22}, "at_this_coverage": {"r²SCAN": {"J_m2": -0.07, "percent_of_the_clean_work": -1.9}}, "agreement": "The methods agree on the sign. In r²SCAN, PBEsol and RPBE it lowers the work of separation of the boundary. They span 0.12 eV, or 35% of the largest."}, "with_the_guest_left_where_that_cut_finds_it": {"form": "0.3 Å beneath the outermost plane of a face that ends in Si, with one Si site left empty on the other face", "r²SCAN": {"site_without_the_guest": {"neighbours": "1 Si at a mean 2.32 Å and 3 W at a mean 2.58 Å"}, "guest_to_neighbours_A": {"Si": [2.65, 2.65, 2.72, 2.74, 3.17, 3.17], "W": [2.71, 2.74]}, "largest_move_of_the_host_A": 0.22, "guest_Bader_charge_e": 1.24, "change_in_work_function_eV": -0.31, "segregation_energy_eV": -1.34}, "change_in_work_of_separation_eV_per_guest": {"r²SCAN": 0.1, "PBEsol": 0.0, "RPBE": 0.17}, "at_this_coverage": {"r²SCAN": {"J_m2": 0.02, "percent_of_the_clean_work": 0.6}}, "agreement": "In r²SCAN and RPBE it raises the work of this parting, which isn't the easiest. In PBEsol the value is within 0.05 eV of zero. They span 0.17 eV, or 100% of the largest."}}, "structure": {"about": "The lowest form at the boundary, relaxed in r²SCAN, in Å, from the guest outwards. The boundary is normal to z.", "cell": [[6.813, -5.988, 0.0], [6.813, 5.988, 0.0], [0.0, 0.0, 24.01]], "atoms": "Ti 0.00 0.00 0.00; Si -1.75 1.21 0.93; Si 1.45 -0.90 -1.80; Si -1.16 -2.01 -0.91; Si 0.91 -0.77 2.30; Si -1.44 -1.67 1.39; W 1.53 1.65 -1.32; W 0.81 1.83 1.89; W 1.10 -2.53 0.29; W -0.83 -0.14 -2.80; Si 2.90 0.98 0.81; Si -0.75 2.38 -2.18; W -1.45 0.09 3.28; W -2.96 1.61 -1.31; Si -3.09 -0.95 -1.86; W -1.20 3.57 0.30; Si 3.18 -1.67 1.44; Si 3.46 -1.92 -0.93; Si 1.47 0.75 -3.76; Si -1.45 2.68 2.85; Si -4.23 -0.05 -0.02; Si -0.77 -2.70 -3.30; Si 1.13 4.09 -0.93; W -3.62 -2.47 0.37; Si 0.76 -3.34 2.81; Si -3.69 -0.77 2.35; Si 1.52 -3.57 -2.16; Si 0.82 0.93 4.29; W 3.11 0.07 3.32; W -0.68 -4.37 -1.33; W 3.72 -0.11 -2.78; Si 0.90 4.32 1.46; W -3.86 1.79 1.90; Si -1.47 -2.50 3.83; W -1.51 -4.19 1.85; W 1.49 -1.82 -4.23; Si 4.85 -0.01 -0.03; Si 1.50 3.30 -3.30; Si -3.07 0.75 -3.75; Si 3.09 2.64 2.82; Si 3.77 2.40 -2.13; Si -0.79 1.60 -4.74; Si 0.69 -4.99 0.83; W 0.80 -1.63 4.78; Si 0.82 3.49 3.85; Si -0.79 -0.98 -5.22; Si -0.81 5.06 -1.87; Si 3.07 -2.51 3.85; W -3.06 -1.84 -4.25; Si -3.04 3.30 -3.29; Si -3.73 0.92 4.31; Si -1.46 1.78 5.31; Si 5.41 -0.76 2.33; W -0.79 4.16 -4.25; Si -1.46 -0.78 5.78; W -5.36 -0.11 -2.79; Si 3.75 1.61 -4.73; W -3.73 -1.64 4.81; Si 3.08 1.79 5.31; Si 1.48 -0.12 -6.23; W 1.48 2.45 -5.74; Si -0.80 -5.23 -3.76; Si 3.75 -0.96 -5.21; Si 3.08 -0.79 5.78; Si 1.48 -4.38 -4.73; W -1.47 4.35 4.80; W -0.79 -3.54 -5.74; Si 0.81 -4.20 5.30; Si 0.81 0.05 6.80; W 0.81 2.63 6.27; W -6.00 0.09 3.32; Si 5.37 0.93 4.29; Si -3.06 -0.12 -6.23; W -3.06 2.45 -5.73; W -1.46 -3.36 6.27; W -0.78 0.73 -7.21; Si 1.48 -2.69 -6.70; Si -0.79 3.29 -6.71; Si -5.33 -0.97 -5.22; Si 0.81 -2.52 7.28; W -3.74 2.63 6.27; Si -3.74 0.05 6.80; Si 0.81 5.20 5.79; Si -3.06 -2.70 -6.71; W -1.47 0.91 7.77; Si -0.79 -1.84 -7.72; W 3.76 0.73 -7.21; Si -1.46 3.47 7.28; W 3.07 0.91 7.77; Si 1.49 1.60 -8.17; Si -1.45 -1.68 8.25; Si -3.73 -2.52 7.28; Si 5.35 0.06 6.80; Si 6.03 -0.12 -6.23; Si 3.75 -1.84 -7.72; Si -3.05 1.60 -8.17; W 1.47 -0.99 -8.70; Si 1.48 4.15 -7.72; Si 0.79 1.78 8.72; Si 3.09 -1.68 8.26; W -5.32 0.73 -7.21; W -3.07 -0.99 -8.70; W 0.84 -0.80 9.23; Si -0.78 -4.39 -8.17; W 0.80 -5.07 7.77; Si 0.82 4.31 8.26; Si -0.78 2.44 -9.19; Si -3.76 1.78 8.72; Si -0.83 -0.14 -9.68; Si -1.48 -4.21 8.72; Si 1.49 -3.55 -9.19; W -3.70 -0.80 9.24; W -0.80 5.00 -8.70; Si 3.76 2.44 -9.19; Si -1.45 0.01 10.15; Si -1.50 2.65 9.86; Si 3.71 -0.14 -9.67; Si 0.78 -3.33 9.86; W -0.73 -2.70 -10.16; Si 3.09 0.01 10.15; Si 3.05 2.65 9.86; Si 1.42 0.76 -10.56; W 5.38 -0.80 9.24; W 1.54 3.29 -10.16; Si -3.13 0.76 -10.56; Si -5.37 -0.14 -9.67; W -3.00 3.29 -10.15; W -1.55 -2.55 10.68; Si 1.15 1.02 11.09; W 0.72 3.44 10.68; W 2.99 -2.55 10.68; Si 1.61 -1.95 -11.18; Si -3.39 1.02 11.09; Si -2.93 -1.95 -11.18; Si -5.99 0.01 10.15; Si -0.85 -5.22 -10.56; W -0.98 1.54 -11.67; Si -0.66 4.04 -11.18; Si -0.27 -0.88 11.95; Si -1.12 -4.97 11.09; W 3.56 1.54 -11.67; W 1.29 -4.45 -11.67; Si 4.27 -0.88 11.95; Si -4.82 -0.88 11.95"}, "run_times": ["relaxations with the learned potential PET-MAD, which propose the guest's sites, 3 runs (81 to 144 atoms): 40 to 444 s each on 16 vCPUs (AMD EPYC, Intel Xeon).", "r²SCAN relaxation, 17 runs (81 to 144 atoms): 48 to 736 s each on 8 vCPUs (AMD EPYC, Intel Xeon).", "r²SCAN single point, with a search for lower electronic states, in the DFT code, 4 runs (81 atoms): 205 to 315 s each on 8 vCPUs (AMD EPYC).", "PBEsol stresses of the perfect crystal, for its lattice, in the DFT code (3 atoms): 22 s on 16 vCPUs (AMD EPYC).", "PBEsol single point, with a search for lower electronic states, in the DFT code, 4 runs (81 atoms): 87 to 376 s each on 8 vCPUs (AMD EPYC, Intel Xeon).", "RPBE stresses of the perfect crystal, for its lattice, in the DFT code (3 atoms): 25 s on 16 vCPUs (AMD EPYC).", "RPBE single point, with a search for lower electronic states, in the DFT code, 4 runs (81 atoms): 119 to 217 s each on 8 vCPUs (AMD EPYC, Intel Xeon).", "r²SCAN single point, with a search for lower electronic states, in the DFT code, 10 runs (144 atoms): 330 to 1,354 s each on 16 vCPUs (AMD EPYC, Intel Xeon).", "PBEsol single point, with a search for lower electronic states, in the DFT code, 5 runs (144 atoms): 166 to 939 s each on 16 vCPUs (AMD EPYC, Intel Xeon).", "RPBE single point, with a search for lower electronic states, in the DFT code, 5 runs (144 atoms): 174 to 591 s each on 16 vCPUs (Intel Xeon).", "r²SCAN relaxation (432 atoms): 16 s on one H100.", "r²SCAN single point, with a search for lower electronic states, in the DFT code, 2 runs (432 atoms): 45 to 55 s each on one H100.", "PBEsol single point, with a search for lower electronic states, in the DFT code, 2 runs (432 atoms): 21 to 29 s each on one H100.", "RPBE single point, with a search for lower electronic states, in the DFT code, 2 runs (432 atoms): 22 to 31 s each on one H100."]}